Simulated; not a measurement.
{"material": "KTaO₃/Sr₀.₅Pb₀.₅SnO₃ on KTaO₃(001)", "family": "junctions of perovskite oxides", "design": {"substrate": "KTaO3", "face": "001", "first": "KTaO3", "second": "Sr0.5Pb0.5SnO3"}, "junction": "KTaO₃/Sr₀.₅Pb₀.₅SnO₃ on KTaO₃(001)", "structure": "perovskite", "substrate": "KTaO₃", "face": "(001)", "method": {"program": "dft", "version": "0.2.0 for most permittivities and relaxations of superlattices", "settings": "PAW at 520 eV. Each layer is relaxed in r²SCAN as a strained bulk crystal. Its band edges are those of a dielectric-dependent hybrid, which is PBE0 with its share of exact exchange set once to the inverse of the layer's electronic permittivity in r²SCAN. r²SCAN adds the shifts from a finer k-mesh and from spin–orbit coupling. The potentials at the atoms of an r²SCAN superlattice line up the two layers, whose middles are held while the interfaces relax, and the barriers are the mean of its two interfaces'."}, "check_against_measurements": {"summary": "The barrier for holes was compared with five measured junctions (Schafranek et al., 2011; Treske et al., 2015; Baniecki et al., 2017; Kim et al., 2019; Hoffmann et al., 2026), which are too few for a verdict. Two of the five are photoemission values that their authors think 0.3 and 0.4 eV too small, and two more junctions were left out since laboratories disagree. Its mean error was 0.58 eV in a value, more than the measured values' mean size of 0.34 eV, and 0.43 eV in a change between two junctions, which beats predicting no change (0.73 eV) only through one of the five. Two barriers calculated as 1.1 eV were measured as 0.16 and 0.30 eV, and one calculated as −0.54 eV as 0.15 eV. HSE06, which hadn't been chosen beforehand, did better on the same five, with 0.37 eV in a value and 0.16 eV in a change. The barrier for electrons did worse than predicting no change, with a mean error of 1.2 eV on six junctions, whose values were derived from valence offsets and gaps, or from tunnelling fits that their authors call underestimates (Kim et al., 2017 and 2019; Cho et al., 2021). Alloys and the gaps are unchecked.", "properties": {"barrier for holes": {"bar": "missed, with too few cases, an error in a change of 0.43 eV, against a bar of 0.35 and 0.73 for predicting no change, and an error in a value of 0.58 eV, against a bar of 0.17", "least_change_taken_as_resolved": "0.75 eV"}}, "failed": {"barrier for electrons": "an error in a change of 0.83 eV, against a bar of 0.13 and 0.27 for predicting no change"}}, "warnings": "An alloy is one small ordered cell, the interfaces are undoped, and the atoms don't vibrate. Whether a layer could be grown, or would relax its strain, separate or take another structure, is untested. Each bulk layer keeps a centre of inversion, so a ferroelectric is calculated unpolarised. The superlattice's free planes can polarise. In five junctions with a titanate, barring their moves in the plane changed the r²SCAN line-up by up to 0.05 eV. Relaxed in the DFT code's r²SCAN, eleven alloys' lattice constants lay from 0.1% below to 0.8% above the interpolated ones, so an alloy's strains can be out by that much. Two B cations in equal amounts are in rock-salt order, whose gap may be far from a random alloy's. The layers share an AO plane at one interface and a BO₂ plane at the other, and the barriers are the mean of the two. Those planes leave no charge even where the cations' valences differ, so any electron gas is left out.", "definitions": "The barrier for electrons is the second layer's conduction edge less the first's, and that for holes is the first's valence edge less the second's. Of the four methods, the last is the result, and the only one that the check against measurements speaks of. The substrate only sets the lattice in the plane. Strain is positive under tension, against a lattice that in an alloy is interpolated linearly between calculated ones.", "barriers_from_the_first_layer_into_the_second_eV": {"r²SCAN": {"electrons": 0.331, "holes": -0.621}, "HSE06": {"electrons": 0.205, "holes": -0.797}, "dielectric-dependent hybrid": {"electrons": 0.201, "holes": -0.731}, "that hybrid with spin–orbit coupling": {"electrons": 0.337, "holes": -0.739}}, "calculated_alignment": "staggered (type II)", "layers": [{"material": "KTaO₃", "is_an_ordered_model_of_an_alloy": false, "strains_along_the_cell_vectors_in_the_plane_percent": [0.0, 0.0], "principal_strains_in_the_plane_percent": [0.0, 0.0], "strain_along_the_growth_percent": -0.0, "mean_bonds_A": {"Ta–O": 1.995}, "mean_B_O_B_angles_degrees": {"in the plane": 180.0, "across the plane": 180.0}, "electronic_permittivity_r2scan": 4.91, "share_of_exact_exchange": 0.204, "orbitals_of_the_edges_r2scan": {"valence": {"O 2p": 1.0}, "conduction": {"Ta 5d": 1.0}}, "gap_eV": {"r²SCAN": 2.626, "HSE06": 3.579, "dielectric-dependent hybrid": 3.922, "that hybrid with spin–orbit coupling": 3.775}, "structure_before_relaxing_A": {"symbols": ["O", "O", "O", "O", "O", "O", "O", "O", "O", "O", "O", "O", "Ta", "Ta", "Ta", "Ta", "K", "K", "K", "K"], "cell": [[5.643, 0.0, 0.0], [0.0, 5.643, 0.0], [0.0, 0.0, 7.98]], "positions": [[1.269675, 1.551825, -0.19951], [4.091175, 1.269675, 0.19951], [1.551825, 4.373325, -0.19951], [4.373325, 4.091175, 0.19951], [0.282136, 0.0, 1.995], [2.539364, 2.8215, 1.995], [1.269675, 1.551825, 4.18951], [4.091175, 1.269675, 3.79049], [1.551825, 4.373325, 4.18951], [4.373325, 4.091175, 3.79049], [-0.282136, 0.0, 5.985], [3.103636, 2.8215, 5.985], [0.0, 0.0, 0.0], [2.8215, 2.8215, 0.0], [0.0, 0.0, 3.99], [2.8215, 2.8215, 3.99], [2.8215, 0.0, 1.995], [0.0, 2.8215, 1.995], [2.8215, 0.0, 5.985], [0.0, 2.8215, 5.985]]}, "structure_after_relaxing_A": {"symbols": ["O", "O", "O", "O", "O", "O", "O", "O", "O", "O", "O", "O", "Ta", "Ta", "Ta", "Ta", "K", "K", "K", "K"], "cell": [[5.643, 0.0, 0.0], [0.0, 5.643, 0.0], [0.0, 0.0, 7.979833]], "positions": [[1.410542, 1.410984, 7.979311], [4.232042, 1.410516, 0.000522], [1.410958, 4.232484, 7.979311], [4.232458, 4.232016, 0.000522], [0.000791, -5.2e-05, 1.994958], [2.820709, 2.821448, 1.994958], [1.410542, 1.410984, 3.990439], [4.232042, 1.410516, 3.989395], [1.410958, 4.232484, 3.990439], [4.232458, 4.232016, 3.989395], [5.642209, 5.2e-05, 5.984875], [2.822291, 2.821552, 5.984875], [0.0, -0.0, 0.0], [2.8215, 2.8215, 0.0], [0.0, -0.0, 3.989917], [2.8215, 2.8215, 3.989917], [2.821659, -0.000217, 1.994958], [-0.000159, 2.821283, 1.994958], [2.821341, 0.000217, 5.984875], [0.000159, 2.821717, 5.984875]]}}, {"material": "Sr₀.₅Pb₀.₅SnO₃", "is_an_ordered_model_of_an_alloy": true, "strains_along_the_cell_vectors_in_the_plane_percent": [-1.71, -1.71], "principal_strains_in_the_plane_percent": [-1.71, -1.71], "strain_along_the_growth_percent": 1.72, "mean_bonds_A": {"Sn–O": 2.054}, "mean_B_O_B_angles_degrees": {"in the plane": 156.8, "across the plane": 162.4}, "electronic_permittivity_r2scan": 4.71, "share_of_exact_exchange": 0.212, "orbitals_of_the_edges_r2scan": {"valence": {"O 2s": 0.009, "O 2p": 0.683, "Sn 5p": 0.017, "Pb 6s": 0.29}, "conduction": {"O 2s": 0.151, "O 2p": 0.251, "Sn 5s": 0.536, "Sr 5s": 0.016, "Pb 6s": 0.042}}, "gap_eV": {"r²SCAN": 2.336, "HSE06": 2.986, "dielectric-dependent hybrid": 3.392, "that hybrid with spin–orbit coupling": 3.373}, "structure_before_relaxing_A": {"symbols": ["O", "O", "O", "O", "O", "O", "O", "O", "O", "O", "O", "O", "Sn", "Sn", "Sn", "Sn", "Sr", "Pb", "Sr", "Pb"], "cell": [[5.643, 0.0, 0.0], [0.0, 5.643, 0.0], [0.0, 0.0, 8.203308]], "positions": [[1.269675, 1.551825, -0.205083], [4.091175, 1.269675, 0.205083], [1.551825, 4.373325, -0.205083], [4.373325, 4.091175, 0.205083], [0.28215, 0.0, 2.050827], [2.53935, 2.8215, 2.050827], [1.269675, 1.551825, 4.306737], [4.091175, 1.269675, 3.896571], [1.551825, 4.373325, 4.306737], [4.373325, 4.091175, 3.896571], [-0.28215, 0.0, 6.152481], [3.10365, 2.8215, 6.152481], [0.0, 0.0, 0.0], [2.8215, 2.8215, 0.0], [0.0, 0.0, 4.101654], [2.8215, 2.8215, 4.101654], [2.8215, 0.0, 2.050827], [0.0, 2.8215, 2.050827], [2.8215, 0.0, 6.152481], [0.0, 2.8215, 6.152481]]}, "structure_after_relaxing_A": {"symbols": ["O", "O", "O", "O", "O", "O", "O", "O", "O", "O", "O", "O", "Sn", "Sn", "Sn", "Sn", "Sr", "Pb", "Sr", "Pb"], "cell": [[5.643, 0.0, 0.0], [0.0, 5.643, 0.0], [0.0, 0.0, 8.25855]], "positions": [[1.197929, 1.622933, 7.978097], [3.973208, 1.155487, 0.185172], [1.669792, 4.487513, 8.073378], [4.445071, 4.020067, 0.280453], [0.306639, 0.077676, 2.064638], [2.500229, 2.831061, 2.064638], [1.197929, 1.622933, 4.409728], [3.973208, 1.155487, 3.944103], [1.669792, 4.487513, 4.314447], [4.445071, 4.020067, 3.848822], [5.336361, -0.077676, 6.193913], [3.142771, 2.811939, 6.193913], [0.0, -0.0, -0.0], [2.8215, 2.8215, 0.0], [0.0, -0.0, 4.129275], [2.8215, 2.8215, 4.129275], [2.85455, -0.130983, 2.064638], [0.011729, 2.715049, 2.064638], [2.78845, 0.130983, 6.193913], [-0.011729, 2.927951, 6.193913]]}}], "superlattice": {"thicknesses_A": {"KTaO₃": 21.9, "Sr₀.₅Pb₀.₅SnO₃": 26.8}, "atoms_held": [1, 3, 6, 8, 11, 14, 17, 20, 23, 26, 29, 31, 34, 36, 39, 42, 45, 48, 51, 53, 56, 59, 63, 66, 70, 73, 76, 79, 82, 85, 89, 92, 95, 98, 102, 105, 108, 111, 115, 118], "structure_before_relaxing_A": {"symbols": ["O", "O", "O", "O", "O", "O", "O", "O", "O", "O", "O", "O", "O", "O", "O", "O", "O", "O", "O", "O", "O", "O", "O", "O", "O", "O", "O", "O", "O", "O", "O", "O", "O", "Ta", "Ta", "Ta", "Ta", "Ta", "Ta", "Ta", "Ta", "Ta", "Ta", "Ta", "K", "K", "K", "K", "K", "K", "K", "K", "K", "K", "K", "O", "O", "O", "O", "O", "O", "O", "O", "O", "O", "O", "O", "O", "O", "O", "O", "O", "O", "O", "O", "O", "O", "O", "O", "O", "O", "O", "O", "O", "O", "O", "O", "O", "O", "O", "O", "O", "O", "O", "Sn", "Sn", "Sn", "Sn", "Sn", "Sn", "Sn", "Sn", "Sn", "Sn", "Sn", "Sn", "Sn", "Sr", "Sr", "Sr", "Pb", "Pb", "Pb", "Sr", "Sr", "Sr", "Sr", "Pb", "Pb", "Pb"], "cell": [[5.643, 0.0, 0.0], [0.0, 5.643, 0.0], [0.0, 0.0, 48.784828]], "positions": [[1.410542, 1.410984, 48.784306], [1.410542, 1.410984, 7.979311], [1.410542, 1.410984, 15.959144], [4.232042, 1.410516, 7.980355], [4.232042, 1.410516, 15.960188], [1.410958, 4.232484, 48.784306], [1.410958, 4.232484, 7.979311], [1.410958, 4.232484, 15.959144], [4.232458, 4.232016, 7.980355], [4.232458, 4.232016, 15.960188], [0.000791, 5.642948, 1.994958], [0.000791, 5.642948, 9.974791], [0.000791, 5.642948, 17.954624], [2.820709, 2.821448, 1.994958], [2.820709, 2.821448, 9.974791], [2.820709, 2.821448, 17.954624], [1.410542, 1.410984, 3.990439], [1.410542, 1.410984, 11.970272], [1.410542, 1.410984, 19.950105], [4.232042, 1.410516, 3.989395], [4.232042, 1.410516, 11.969228], [4.232042, 1.410516, 19.949061], [1.410958, 4.232484, 3.990439], [1.410958, 4.232484, 11.970272], [1.410958, 4.232484, 19.950105], [4.232458, 4.232016, 3.989395], [4.232458, 4.232016, 11.969228], [4.232458, 4.232016, 19.949061], [5.642209, 5.2e-05, 5.984875], [5.642209, 5.2e-05, 13.964708], [2.822291, 2.821552, 5.984875], [2.822291, 2.821552, 13.964708], [2.822291, 2.821552, 21.944541], [-0.0, -0.0, -0.0], [-0.0, -0.0, 7.979833], [-0.0, -0.0, 15.959666], [2.8215, 2.8215, 7.979833], [2.8215, 2.8215, 15.959666], [-0.0, -0.0, 3.989917], [-0.0, -0.0, 11.96975], [-0.0, -0.0, 19.949583], [2.8215, 2.8215, 3.989917], [2.8215, 2.8215, 11.96975], [2.8215, 2.8215, 19.949583], [2.821659, 5.642783, 1.994958], [2.821659, 5.642783, 9.974791], [2.821659, 5.642783, 17.954624], [5.642841, 2.821283, 1.994958], [5.642841, 2.821283, 9.974791], [5.642841, 2.821283, 17.954624], [2.821341, 0.000217, 5.984875], [2.821341, 0.000217, 13.964708], [0.000159, 2.821717, 5.984875], [0.000159, 2.821717, 13.964708], [0.000159, 2.821717, 21.944541], [1.197929, 1.622933, 23.728725], [1.197929, 1.622933, 31.987275], [1.197929, 1.622933, 40.245825], [3.973208, 1.155487, 24.19435], [3.973208, 1.155487, 32.4529], [3.973208, 1.155487, 40.71145], [3.973208, 1.155487, 0.185172], [1.669792, 4.487513, 23.824006], [1.669792, 4.487513, 32.082556], [1.669792, 4.487513, 40.341106], [4.445071, 4.020067, 24.289631], [4.445071, 4.020067, 32.548181], [4.445071, 4.020067, 40.806731], [4.445071, 4.020067, 0.280453], [0.306639, 0.077676, 26.073816], [0.306639, 0.077676, 34.332366], [0.306639, 0.077676, 42.590916], [2.500229, 2.831061, 26.073816], [2.500229, 2.831061, 34.332366], [2.500229, 2.831061, 42.590916], [1.197929, 1.622933, 28.418906], [1.197929, 1.622933, 36.677456], [1.197929, 1.622933, 44.936006], [3.973208, 1.155487, 27.953281], [3.973208, 1.155487, 36.211831], [3.973208, 1.155487, 44.470381], [1.669792, 4.487513, 28.323625], [1.669792, 4.487513, 36.582175], [1.669792, 4.487513, 44.840725], [4.445071, 4.020067, 27.858], [4.445071, 4.020067, 36.11655], [4.445071, 4.020067, 44.3751], [5.336361, 5.565324, 21.944541], [5.336361, 5.565324, 30.203091], [5.336361, 5.565324, 38.461641], [5.336361, 5.565324, 46.720191], [3.142771, 2.811939, 30.203091], [3.142771, 2.811939, 38.461641], [3.142771, 2.811939, 46.720191], [-0.0, -0.0, 24.009178], [-0.0, -0.0, 32.267728], [-0.0, -0.0, 40.526278], [2.8215, 2.8215, 24.009178], [2.8215, 2.8215, 32.267728], [2.8215, 2.8215, 40.526278], [2.8215, 2.8215, -0.0], [-0.0, -0.0, 28.138453], [-0.0, -0.0, 36.397003], [-0.0, -0.0, 44.655553], [2.8215, 2.8215, 28.138453], [2.8215, 2.8215, 36.397003], [2.8215, 2.8215, 44.655553], [2.85455, 5.512017, 26.073816], [2.85455, 5.512017, 34.332366], [2.85455, 5.512017, 42.590916], [0.011729, 2.715049, 26.073816], [0.011729, 2.715049, 34.332366], [0.011729, 2.715049, 42.590916], [2.78845, 0.130983, 21.944541], [2.78845, 0.130983, 30.203091], [2.78845, 0.130983, 38.461641], [2.78845, 0.130983, 46.720191], [5.631271, 2.927951, 30.203091], [5.631271, 2.927951, 38.461641], [5.631271, 2.927951, 46.720191]]}, "structure_after_relaxing_A": {"symbols": ["O", "O", "O", "O", "O", "O", "O", "O", "O", "O", "O", "O", "O", "O", "O", "O", "O", "O", "O", "O", "O", "O", "O", "O", "O", "O", "O", "O", "O", "O", "O", "O", "O", "Ta", "Ta", "Ta", "Ta", "Ta", "Ta", "Ta", "Ta", "Ta", "Ta", "Ta", "K", "K", "K", "K", "K", "K", "K", "K", "K", "K", "K", "O", "O", "O", "O", "O", "O", "O", "O", "O", "O", "O", "O", "O", "O", "O", "O", "O", "O", "O", "O", "O", "O", "O", "O", "O", "O", "O", "O", "O", "O", "O", "O", "O", "O", "O", "O", "O", "O", "O", "Sn", "Sn", "Sn", "Sn", "Sn", "Sn", "Sn", "Sn", "Sn", "Sn", "Sn", "Sn", "Sn", "Sr", "Sr", "Sr", "Pb", "Pb", "Pb", "Sr", "Sr", "Sr", "Sr", "Pb", "Pb", "Pb"], "cell": [[5.643, 0.0, 0.0], [0.0, 5.643, 0.0], [0.0, 0.0, 48.784828]], "positions": [[1.437666, 1.341967, 48.594337], [1.410542, 1.410984, 7.979311], [1.407655, 1.413235, 15.950531], [4.232042, 1.410516, 7.980355], [4.230529, 1.412957, 15.964856], [1.374736, 4.253708, 48.621162], [1.410958, 4.232484, 7.979311], [1.408575, 4.234005, 15.953507], [4.232458, 4.232016, 7.980355], [4.230392, 4.233549, 15.968373], [0.051407, 5.654277, 1.975838], [0.000791, 5.642948, 9.974791], [0.020037, 5.650154, 17.952909], [2.77413, 2.817487, 2.038494], [2.820709, 2.821448, 9.974791], [2.792157, 2.817664, 17.952152], [1.405715, 1.410599, 4.015795], [1.410542, 1.410984, 11.970272], [1.435651, 1.383074, 20.018716], [4.23729, 1.41016, 3.983517], [4.232042, 1.410516, 11.969228], [4.219959, 1.406483, 19.926057], [1.406751, 4.241213, 4.011055], [1.410958, 4.232484, 11.970272], [1.418248, 4.248285, 19.993646], [4.237578, 4.240379, 3.979512], [4.232458, 4.232016, 11.969228], [4.201923, 4.260771, 19.911497], [5.635552, 0.001204, 5.988586], [5.642209, 5.2e-05, 13.964708], [2.828343, 2.82428, 5.992137], [2.822291, 2.821552, 13.964708], [2.913315, 2.832828, 21.897819], [-0.012973, 0.01021, 0.011228], [0.0, 0.0, 7.979833], [0.001269, 0.003196, 15.955434], [2.8215, 2.8215, 7.979833], [2.819391, 2.82397, 15.954918], [0.006909, 0.005356, 4.006466], [0.0, 0.0, 11.96975], [-0.006657, 0.016537, 19.955243], [2.821216, 2.825742, 3.977807], [2.8215, 2.8215, 11.96975], [2.830444, 2.844228, 19.953517], [2.8247, 5.650804, 1.999323], [2.821659, 5.642783, 9.974791], [2.818394, 5.650668, 17.932986], [5.638658, 2.83329, 1.990626], [5.642841, 2.821283, 9.974791], [5.642966, 2.827729, 17.947046], [2.823882, 0.001803, 5.98683], [2.821341, 0.000217, 13.964708], [-0.000499, 2.823865, 5.986605], [0.000159, 2.821717, 13.964708], [0.000646, 2.849941, 21.989115], [1.248785, 1.567544, 23.852928], [1.197929, 1.622933, 31.987275], [1.194238, 1.626275, 40.270774], [3.992286, 1.146117, 24.067118], [3.973208, 1.155487, 32.4529], [3.96777, 1.151241, 40.700455], [4.292689, 1.422856, -0.032487], [1.676929, 4.471503, 23.875448], [1.669792, 4.487513, 32.082556], [1.670658, 4.489802, 40.357271], [4.415051, 4.044057, 24.208426], [4.445071, 4.020067, 32.548181], [4.443301, 4.021022, 40.798468], [4.215985, 4.311079, -0.006823], [0.248798, 0.086191, 26.078945], [0.306639, 0.077676, 34.332366], [0.269401, 0.081472, 42.592331], [2.544489, 2.813139, 26.076859], [2.500229, 2.831061, 34.332366], [2.530103, 2.821164, 42.593891], [1.179492, 1.642176, 28.380056], [1.197929, 1.622933, 36.677456], [1.142652, 1.667026, 44.861933], [3.954575, 1.13376, 27.977326], [3.973208, 1.155487, 36.211831], [3.942459, 1.106165, 44.542676], [1.686085, 4.501687, 28.29396], [1.669792, 4.487513, 36.582175], [1.709618, 4.516113, 44.797622], [4.474129, 3.992037, 27.888226], [4.445071, 4.020067, 36.11655], [4.494724, 3.962594, 44.483357], [5.523522, 5.614016, 21.899734], [5.348884, 5.561478, 30.204908], [5.336361, 5.565324, 38.461641], [5.477872, 5.586955, 46.733214], [3.134042, 2.812978, 30.204277], [3.142771, 2.811939, 38.461641], [3.054889, 2.829228, 46.707885], [0.02116, -0.017597, 24.012678], [0.0, 0.0, 32.267728], [-0.005692, -0.002218, 40.522001], [2.823041, 2.806323, 24.00903], [2.8215, 2.8215, 32.267728], [2.82761, 2.822544, 40.522703], [2.817824, 2.832146, -0.001881], [-0.004821, -0.003434, 28.140082], [0.0, 0.0, 36.397003], [0.012531, -0.010479, 44.65802], [2.831885, 2.822801, 28.138], [2.8215, 2.8215, 36.397003], [2.812426, 2.80551, 44.657649], [2.853274, 5.536045, 26.045303], [2.85455, 5.512017, 34.332366], [2.851003, 5.51846, 42.588663], [0.059604, 2.702408, 26.04403], [0.011729, 2.715049, 34.332366], [0.0389, 2.700823, 42.598706], [2.816738, 0.050988, 22.012377], [2.787781, 0.128472, 30.198484], [2.78845, 0.130983, 38.461641], [2.825137, 0.03782, 46.759119], [5.625826, 2.929773, 30.186549], [5.631271, 2.927951, 38.461641], [5.573945, 2.882213, 46.72007]]}}, "run_times": ["r²SCAN relaxation of a strained layer in the DFT code, 4 runs (20 atoms): 20 to 58 s each on 16 vCPUs (AMD EPYC, Intel Xeon).", "r²SCAN bands and permittivity of a strained layer in the DFT code, 2 runs (20 atoms): 50 to 161 s each on 16 vCPUs (AMD EPYC).", "r²SCAN, HSE06, dielectric-dependent hybrid and spin–orbit levels of a strained layer in the DFT code, 2 runs (20 atoms): 105 to 199 s each on 16 vCPUs (AMD EPYC, Intel Xeon).", "r²SCAN relaxation of the superlattice (120 atoms): 180 s on 16 vCPUs (AMD EPYC)."]}